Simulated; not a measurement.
{"formula": "CaAl2Si6O16", "space_group": "P1", "property": "large polarons", "method": {"name": "r²SCAN, by Fröhlich's model and Feynman's solution of it, from the band masses, the Born charges and the vibrations at Γ", "program": "dft", "known_error": "In our tests on six simple semiconductors and halides, the electrons' coupling lay within 20% of the value that follows from measurements in five (listed by Devreese, arXiv:cond-mat/0004497) and was half of it in CuCl (whose measured phonon we took from memory), and holes, edges of d or f bands and compounds of Pb, Bi or Po weren't tested."}, "notes": ["Masses are in electron masses, at the polar phonons' energy from each band edge, and α is the Fröhlich coupling. The model leaves out short-range forces, which can trap a carrier whatever its α.", "Here k is in the reciprocal vectors of the cell that is given.", "The remaining notes are on the crystal's structure and ground state.", "The gap in r²SCAN is typically 20 to 30% too narrow, by our tests."], "caution": "Some of these results are doubtful; see the notes after them.", "structure": {"cell": {"a": 4.846, "b": 8.372, "c": 8.674, "alpha": 89.61, "beta": 89.75, "gamma": 89.21}, "sites": [["Ca", "1a", 0.0194, 0.0132, -0.0132], ["Al", "1a", 0.0005, 0.8516, 0.6662], ["Al", "1a", 0.7959, 0.717, 0.1661], ["Si", "1a", 0.0412, 0.2319, 0.6693], ["Si", "1a", 0.2878, 0.2118, 0.3312], ["Si", "1a", 0.3, 0.8496, 0.3336], ["Si", "1a", 0.5184, 0.7317, 0.8471], ["Si", "1a", 0.5586, 0.3628, 0.8394], ["Si", "1a", 0.7839, 0.3459, 0.1596], ["O", "1a", 0.0371, 0.2193, 0.2026], ["O", "1a", 0.0796, 0.8428, 0.1909], ["O", "1a", 0.1589, 0.2596, 0.4969], ["O", "1a", 0.1447, 0.8226, 0.4918], ["O", "1a", 0.2215, 0.8202, 0.8274], ["O", "1a", 0.2882, 0.2595, 0.7954], ["O", "1a", 0.4164, 0.0351, 0.3245], ["O", "1a", 0.4682, 0.5408, 0.884], ["O", "1a", 0.5308, 0.332, 0.2812], ["O", "1a", 0.5522, 0.7304, 0.3078], ["O", "1a", 0.6702, 0.8125, -0.0049], ["O", "1a", 0.6871, 0.2685, 0.9924], ["O", "1a", 0.703, 0.748, 0.6965], ["O", "1a", 0.7903, 0.3575, 0.7044], ["O", "1a", 0.8968, 0.5199, 0.1403], ["O", "1a", 0.9309, 0.0567, 0.7088]], "relaxed_in": "r²SCAN", "starting_structure": "a calculated one from the Materials Project"}, "values": {"electron_frohlich_coupling": 2.46, "electron_polaron_binding_meV": 190, "electron_polaron_mass_m_e": 0.94, "hole_frohlich_coupling": 11.6, "hole_polaron_binding_meV": null, "hole_polaron_mass_m_e": null, "mean_longitudinal_polar_phonon_meV": 75}, "ground_state": {"method": "r²SCAN", "program": "dft", "energy_above_hull_meV_per_atom": 43, "magnetic_order": "none"}, "notes_on_the_results": {"notes": ["ε∞ is 2.31 and ε₀ is 4.77, and 1/ε∞ − 1/ε₀, as a mean over directions, is 0.224. The longitudinal polar modes that screen most lie between 25 and 153 meV. One mean stands for them only roughly.", "Electrons, at Γ: the conductivity mass is 0.58, and α uses ⟨√m⟩² = 0.58. Summed over the polar modes, α is 2.46, and with a mean phonon of 75 meV the length √(ħ/2mω) is 9.4 Å. The polaron is bound by 190 meV, and its mass is 0.94.", "Holes, at a point near k = (0.24, −0.37, 0.06): the conductivity mass is 8.1, and α uses ⟨√m⟩² = 13. Summed over the polar modes, α is 11.61, and with a mean phonon of 74 meV the length √(ħ/2mω) is 2.0 Å. The polaron is bound by 1270 meV, and its mass is 9200. With the band's anisotropy, the coupling is taken to add to the polaron's mass as α = 16.21 would in a round band. By direction and band, the masses run from about 3.2 to 50 or more, so one mass stands for them only roughly. The polaron's binding and mass count as no value, since so strongly coupled a carrier may well trap itself and hop, which a large polaron's model doesn't describe."]}, "run_times": {"this_property": ["r²SCAN DFPT Γ-point phonons, permittivity and Born charges with their ground state (25 atoms, 24 k-points, further k-points of its own for the field's response): 53 s on 16 vCPUs (AMD EPYC).", "r²SCAN single point with band energies, 2 runs (25 atoms, 24 k-points): 49 s (bands at 189 k-points) and 70 s (bands at 392 k-points) on 16 vCPUs (Intel Xeon).", "Together these used 46 vCPU-minutes."]}}